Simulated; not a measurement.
{"formula": "La2In3Ge3", "space_group": "Pmmm", "property": "electric field gradients and quadrupole couplings", "method": {"name": "r²SCAN", "program": "dft", "known_error": "In our tests on 74 crystals, 83 quadrupole couplings of various elements lay typically 10% from the measured ones, and within 25% four times in five, though small ones can be far off."}, "notes": ["The gradients are for atoms at rest. Vzz is the tensor's principal value of largest size. A coupling is the size of eQVzz/h, for the isotope's tabulated quadrupole moment Q (Stone, IAEA, INDC(NDS)-0833, 2021). A site's number counts its element's sites in the structure's order.", "Spin–orbit coupling is left out, which can move the gradients at and beside In. In our tests it moved some heavy elements' by next to nothing, and Bi's in Bi₂Se₃ by over half."], "caution": "Some of these results are doubtful; see the notes after them.", "values": {"sites": {"La": {"Vzz_1e21_V_per_m2": 3.94, "asymmetry": 0.66, "isotope": "139La", "quadrupole_coupling_size_MHz": 19.6, "highest_NQR_line_MHz": 4.01}, "In1": {"Vzz_1e21_V_per_m2": -10.0, "asymmetry": 0.82, "Vzz_axis": "along c", "isotope": "115In", "quadrupole_coupling_size_MHz": 187, "highest_NQR_line_MHz": 29.5}, "In2": {"Vzz_1e21_V_per_m2": 8.38, "asymmetry": 0.49, "Vzz_axis": "along c", "isotope": "115In", "quadrupole_coupling_size_MHz": 157, "highest_NQR_line_MHz": 25.6}, "Ge1": {"Vzz_1e21_V_per_m2": 14.0, "asymmetry": 0.01, "isotope": "73Ge", "quadrupole_coupling_size_MHz": 66.5, "highest_NQR_line_MHz": 11.1}, "Ge2": {"Vzz_1e21_V_per_m2": 15.4, "asymmetry": 0.24, "isotope": "73Ge", "quadrupole_coupling_size_MHz": 72.9, "highest_NQR_line_MHz": 12.1}, "Ge3": {"Vzz_1e21_V_per_m2": 11.1, "asymmetry": 0.21, "isotope": "73Ge", "quadrupole_coupling_size_MHz": 52.6, "highest_NQR_line_MHz": 8.74}}}, "structure": {"cell": {"a": 4.614, "b": 4.819, "c": 8.792}, "sites": [["La", "2q", 0, 0, 0.2606], ["In", "1e", 0, 0.5, 0], ["In", "2t", 0.5, 0.5, 0.261], ["Ge", "1b", 0.5, 0, 0], ["Ge", "1d", 0.5, 0, 0.5], ["Ge", "1g", 0, 0.5, 0.5]], "relaxed_in": "r²SCAN", "starting_structure": "a guess, made by putting other elements into another crystal's structure, and relaxing or resizing it with learned potentials"}, "ground_state": {"method": "r²SCAN", "program": "dft", "energy_above_hull_meV_per_atom": 81, "magnetic_order": "none"}, "notes_on_the_results": {"notes": ["By Löwdin's projections, In1's p orbital along the axis of Vzz holds 0.70 electrons, and the two across it 0.58 each on average; In2's p orbital along the axis of Vzz holds 0.53 electrons, and the two across it 0.64 each on average. These counts move charge from anions to cations, so they compare only between sites with like neighbours, and to about 0.03 electron. In our tests an imbalance of under 0.2 electron followed the gradient poorly.", "At La, Ge1, Ge2 and Ge3, a coarser mesh of k-points may change the gradient by up to a quarter, or by 0.04 × 10²¹ V/m² where it is small.", "Where the asymmetry is near 1, Vzz's sign and axis say little."]}, "run_times": {"this_property": ["r²SCAN single point with electric field gradients, 2 runs (8 atoms): 15 s (2,002 k-points) and 19 s (1,000 k-points) on 16 vCPUs (AMD EPYC).", "r²SCAN single point (8 atoms, 450 k-points): 38 s on 4 vCPUs (AMD EPYC).", "Together these used 12 vCPU-minutes."]}}